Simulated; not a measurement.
{"formula": "C8H20Br4N2Pb", "space_group": "P2_1/c", "property": "Bader charges", "method": {"name": "r²SCAN+rVV10, with Bader's analysis of the density", "program": "our DFT code", "known_error": "In our tests on over 100 crystals, our DFT code's and VASP's mean charges of an element differed by 0.01 e in the median, and by about 0.3 e at most, in perchlorates, where our DFT code's match a calculation with all the electrons."}, "notes": ["Sites are numbered by element in the order of the structure's list, and are given only where an element's atoms differ by 0.05 e or more.", "A Bader charge is not an oxidation state: in a salt it's usually smaller, and in an alloy it also counts how the atoms share the space.", "Our own script averages the atoms' charges, and gives any maximum of the density on a bond between two like atoms of a non-metal or metalloid to those atoms.", "The values leave out spin–orbit coupling.", "The remaining notes are on the crystal's structure and ground state.", "Without spin–orbit coupling, the gap in r²SCAN+rVV10 of a halide of Tl or Pb is typically about 10% too narrow.", "With spin–orbit coupling a gap in r²SCAN+rVV10 is usually too narrow, so it needn't be nearer the real one than the gap without."], "values": {"mean_charges_e": {"N": -1.14, "H": 0.16, "Pb": 1.19, "C": 0.07, "Br": -0.68}, "charges_of_unlike_sites_e": {"H1": 0.47, "H2": 0.47, "H3": 0.47, "H4": 0.07, "H5": 0.03, "H6": 0.04, "H7": 0.02, "H8": 0.03, "H9": 0.01, "H10": 0.03, "C1": 0.3, "C2": -0.01, "C3": 0.0, "C4": 0.0}, "mean_basin_volumes_Å3": {"N": 12.9, "H": 5.9, "Pb": 24.9, "C": 9.0, "Br": 41.4}}, "structure": {"cell": {"a": 13.141, "b": 7.849, "c": 8.458, "beta": 109.22}, "sites": [["N", "4e", 0.1955, 0.0199, 0.5238], ["H", "4e", 0.128, -0.0258, 0.5456], ["H", "4e", 0.1832, 0.48, 0.8968], ["H", "4e", 0.2063, 0.1459, 0.5632], ["H", "4e", 0.2696, 0.7178, 0.0856], ["H", "4e", 0.3222, 0.6376, 0.3872], ["H", "4e", 0.333, 0.0788, 0.8342], ["H", "4e", 0.399, 0.1004, 0.5615], ["H", "4e", 0.4203, 0.6058, -0.0079], ["H", "4e", 0.4812, 0.709, 0.2914], ["H", "4e", 0.4788, 0.5048, 0.6558], ["Pb", "2a", 0, 0, 0], ["C", "4e", 0.2914, 0.5844, 0.1137], ["C", "4e", 0.3445, 0.5529, 0.302], ["C", "4e", 0.3975, 0.536, 0.0866], ["C", "4e", 0.4544, 0.5766, 0.2742], ["Br", "4e", 0.0476, 0.6902, 0.2222], ["Br", "4e", 0.2358, 0.0766, 0.155]], "relaxed_in": "r²SCAN+rVV10", "starting_structure": "a measured one from the Crystallography Open Database"}, "ground_state": {"method": "r²SCAN+rVV10", "program": "our DFT code", "energy_above_hull_meV_per_atom": 111, "magnetic_order": "none"}, "run_times": {"this_property": ["Our DFT code, r²SCAN+rVV10 single point with Bader charges (70 atoms, 60 k-points): 38 s on 16 vCPUs (AMD EPYC)."]}}